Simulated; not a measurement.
{"formula": "RbLiMgO2", "space_group": "C2/m", "property": "Bader charges", "method": {"name": "r²SCAN, with Bader's analysis of the density", "program": "our DFT code", "known_error": "In our tests on over 100 crystals, our DFT code's and VASP's mean charges of an element differed by 0.01 e in the median, and by about 0.3 e at most, in perchlorates, where our DFT code's match a calculation with all the electrons."}, "notes": ["A Bader charge is not an oxidation state: in a salt it's usually smaller, and in an alloy it also counts how the atoms share the space.", "Our own script averages the atoms' charges, and gives any maximum of the density on a bond between two like atoms of a non-metal or metalloid to those atoms.", "The remaining notes are on the crystal's structure and ground state.", "The gap in r²SCAN is typically 20 to 30% too narrow, by our tests."], "structure": {"cell": {"a": 10.89, "b": 3.391, "c": 8.485, "beta": 117.55}, "sites": [["Rb", "4i", 0.1648, 1, 0.1322], ["Li", "4i", 0.3339, 1, 0.5468], ["Mg", "4i", 0.0344, 1, 0.6714], ["O", "4i", 0.1524, 1, 0.5497], ["O", "4i", 0.4685, 1, 0.2113]], "relaxed_in": "r²SCAN", "starting_structure": "a calculated one from the Open Quantum Materials Database"}, "values": {"mean_charges_e": {"Rb": 0.79, "Li": 0.87, "Mg": 1.71, "O": -1.69}, "mean_basin_volumes_Å3": {"Rb": 23.5, "Li": 2.9, "Mg": 5.2, "O": 18.9}}, "ground_state": {"method": "r²SCAN", "program": "our DFT code", "energy_above_hull_meV_per_atom": 3, "magnetic_order": "none"}, "notes_on_the_results": {"notes": ["The remaining notes are on the crystal's structure and ground state.", "The crystal's relaxation began in space group P-1 with 10 atoms in the primitive cell, and ended within 0.03 Å of the higher symmetry of space group C2/m."]}, "run_times": {"this_property": ["Our DFT code, r²SCAN single point with Bader charges (10 atoms, 288 k-points): 9 s on 16 vCPUs (Intel Xeon)."]}}